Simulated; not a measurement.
{"formula": "NbIrB3", "space_group": "Cmcm", "property": "relaxed structure and formation energy", "method": {"name": "r²SCAN", "program": "dft", "known_error": "On alloys and other crystals with few anions or none in our tests, it missed measured formation enthalpies by 0.05 eV per atom and volumes by 1.5% on average. Its competing phases and elements may have used any of our builds. Put on one zero, their energies agreed within 0.13 meV per atom in nine of ten, but about one magnetic run in fifty ended in another state."}, "notes": ["A learned potential took the relaxation's first steps, and DFT finished it. No distortion of lower symmetry was looked for, except any that an order of spins or orbitals brings, so the crystal may be unstable against one.", "The values with spin–orbit coupling rest on a further run, with no atom moved. All the others leave it out.", "The hull is built from a list of measured and predicted phases of these elements, in the same method. Most of those were relaxed by a learned potential and then loosely by DFT, which in a few left the potential's cell as it was.", "In our tests the cohesive energies of 22 transition metals missed by 0.4 eV per atom on average, and a compound carries its elements' errors in proportion.", "The states at the Fermi level are averaged over about 0.1 eV.", "A label such as B1 counts that element's sites, in the structure's order.", "The formation energy is relative to bcc Nb, fcc Ir and α-rhombohedral B.", "Our list of phases has no other structure of this formula, so none was compared."], "structure": {"cell": {"a": 3.309, "b": 18.276, "c": 3.17}, "sites": [["Nb", "4c", 0, 0.0734, 0.25], ["Ir", "4c", 0, 0.7969, 0.25], ["B", "4c", 0, 0.376, 0.25], ["B", "4c", 0, 0.4752, 0.25], ["B", "4c", 0, 0.6779, 0.25]], "relaxed_in": "r²SCAN", "before_relaxation": {"source": "a calculated one from the Alexandria database", "space_group": "Cmcm", "cell": {"a": 3.338, "b": 18.411, "c": 3.178}, "sites": [["Nb", "4c", 0, 0.0729, 0.25], ["Ir", "4c", 0, 0.797, 0.25], ["B", "4c", 0, 0.3759, 0.25], ["B", "4c", 0, 0.4752, 0.25], ["B", "4c", 0, 0.6776, 0.25]]}}, "values": {"formation_energy_eV_per_atom": -0.527, "energy_above_hull_meV_per_atom": 47, "cohesive_energy_eV_per_atom": 6.95, "band_gap_eV": 0.0, "states_at_fermi_level_per_eV_per_atom": 0.25, "unenhanced_sommerfeld_coefficient_mJ_per_K2_per_mol_of_atoms": 0.58, "density_g_per_cm3": 11.0, "volume_Å3_per_atom": 9.59, "magnetic_order": "none", "formation_energy_with_spin_orbit_eV_per_atom": -0.517, "band_gap_with_spin_orbit_eV": 0.0, "states_at_fermi_level_with_spin_orbit_per_eV_per_atom": 0.25, "dimensions_of_bonding": 3, "is_polar": false, "nearest_neighbours_Å": {"B–B": 1.81, "Ir–B": 2.18, "Nb–B": 2.44}, "neighbours": {"Nb": "12 B at 2.44 to 2.53 Å, 2 Ir at 2.85 Å and 6 Nb (2 at 3.12, 2 at 3.17 and 2 at 3.31 Å)", "Ir": "7 B (1 at 2.18, 2 at 2.20 and 4 at 2.34 Å), 2 Nb at 2.85 Å and 4 Ir at 2.86 Å", "B1": "3 B (1 at 1.81 and 2 at 1.87 Å), 2 Ir at 2.20 Å and 4 Nb at 2.47 Å", "B2": "3 B (1 at 1.81 and 2 at 1.83 Å) and 6 Nb (2 at 2.44 and 4 at 2.46 Å)", "B3": "2 B at 1.87 Å (116° apart), 5 Ir (1 at 2.18 and 4 at 2.34 Å) and 2 Nb at 2.53 Å"}, "lowest_mixture_of_other_formulas": [{"formula": "Nb5B12", "space_group": "R-3m", "share_of_atoms": 0.63, "formation_energy_eV_per_atom": -0.719, "structure_is_from": "our own calculations"}, {"formula": "IrB", "space_group": "Cmcm", "share_of_atoms": 0.311, "formation_energy_eV_per_atom": -0.26, "structure_is_by_analogy": true}, {"formula": "NbIr3", "space_group": "P6_3/mmc", "share_of_atoms": 0.059, "formation_energy_eV_per_atom": -0.687, "structure_is_by_analogy": true}], "energy_above_that_mixture_meV_per_atom": 47}, "notes_on_the_results": {"notes": ["The NbIr₃ in the mixture lies 9 meV per atom below a measured form, which is in space group Pm-3m (COD 1538111).", "The relaxed crystal is itself among the listed phases, one from Alexandria.", "No lower state came from starting with parallel spins."]}, "run_times": {"relaxation_and_ground_state": ["The learned potential PET-MAD, first guess at the structure, which DFT may not use (10 atoms): 13 s on 4 vCPUs (AMD EPYC).", "r²SCAN single point, 5 runs (10 atoms): from 8 s (336 k-points, light settings) to 15 s (880 k-points) on 4 vCPUs (AMD EPYC), summing to 60 s.", "r²SCAN relaxation, 2 runs (10 atoms): 10 s (384 k-points, 7 steps) and 12 s (880 k-points, 4 steps) on 16 vCPUs (AMD EPYC).", "r²SCAN single point with band energies (10 atoms, 480 k-points, bands at 387 k-points): 10 s on 16 vCPUs (AMD EPYC).", "r²SCAN single point with density of states (10 atoms, 243 k-points, 1,944-point k-mesh for the density of states): 7 s on 16 vCPUs (AMD EPYC).", "r²SCAN+SOC single point with density of states (10 atoms, 243 k-points, 1,944-point k-mesh for the density of states): 19 s on 16 vCPUs (AMD EPYC).", "Together these used 20 vCPU-minutes."]}}